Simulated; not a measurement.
{"material": "amorphous Zn₇₄Mg₁₅Zr₁₁ oxide", "nominal_atomic_percent": {"Mg": 7.11, "O": 52.61, "Zn": 35.07, "Zr": 5.21}, "how_its_cells_were_made": "The learned potential PET-MAD-S 1.6 cooled 6 melts of about 99 atoms (starting temperature 2400 to 2700 K) at 55 to 160 K/ps, with its pressure corrected to DFT's, to 45% of their starting temperature, and then to 300 K in a few ps. VASP, in r²SCAN+rVV10 without spin, then relaxed each glass's atoms and volume at 0 K. Springs kept the hot anions from pairing. So fast a quench leaves more disorder than a real glass has, and the composition may really crystallise or unmix.", "cell": "Number 4 of 6. One cell's values scatter about the glass's.", "atoms_in_the_cell": {"Mg": 7, "O": 51, "Zn": 34, "Zr": 5}, "structure": {"method": "A learned potential's quench, last relaxed in r²SCAN+rVV10 by our DFT code.", "cubic_cell_side_angstrom": 10.604, "positions_angstrom": {"Mg": [[3.95, 4.49, 7.37], [9.71, 7.3, 6.62], [0.74, 4.23, 6.73], [2.55, 2.64, 5.06], [10.52, 9.53, 5.11], [2.69, 9.54, 10.36], [9.57, 7.88, 10.38]], "O": [[1.9, 6.1, 3.4], [7.18, 5.04, 4.62], [1.76, 0.32, 1.03], [3.79, 10.57, 6.85], [3.01, 8.04, 1.09], [3.31, 7.53, 6.13], [6.66, 2.82, 5.87], [4.59, 2.27, 1.44], [4.18, 2.54, 7.53], [10.11, 2.56, 0.79], [8.36, 6.2, 7.57], [5.52, 5.45, 6.72], [8.92, 8.9, 7.45], [4.08, 0.26, 9.71], [10.42, 7.7, 1.58], [7.24, 4.02, 1.26], [9.6, 1.26, 8.49], [7.31, 3.59, 8.54], [6.06, 8.51, 7.29], [2.37, 5.18, 0.78], [1.37, 1.99, 6.57], [9.42, 3.72, 6.11], [9.88, 10.01, 0.08], [1.99, 2.37, 9.69], [1.83, 2.73, 3.2], [4.66, 4.79, 3.14], [0.25, 4.13, 8.6], [1.11, 9.0, 6.55], [7.45, 6.85, 2.27], [0.18, 10.44, 3.42], [7.55, 8.47, 10.2], [4.36, 2.09, 4.6], [8.82, 2.3, 3.17], [0.7, 6.18, 6.29], [8.66, 5.98, 10.44], [5.23, 7.86, 4.02], [9.25, 0.33, 5.67], [3.1, 10.11, 3.82], [8.11, 9.72, 2.63], [3.33, 8.22, 8.99], [2.66, 4.35, 5.89], [7.31, 1.14, 0.13], [1.42, 10.48, 8.95], [9.68, 7.78, 4.68], [2.84, 5.59, 8.58], [0.23, 7.42, 8.89], [6.38, 10.56, 5.03], [9.91, 4.86, 3.08], [6.58, 0.56, 7.83], [5.25, 10.13, 2.02], [5.41, 5.72, 0.05]], "Zn": [[5.47, 0.67, 0.39], [7.97, 10.02, 0.69], [6.39, 9.38, 3.52], [8.89, 7.94, 2.95], [7.49, 7.86, 8.35], [9.87, 1.88, 6.61], [1.68, 4.38, 9.8], [9.7, 5.51, 8.9], [0.25, 9.59, 1.73], [1.55, 6.82, 1.61], [6.09, 6.21, 3.49], [0.14, 6.19, 4.26], [3.66, 6.55, 10.28], [8.17, 2.36, 1.35], [8.84, 0.53, 3.79], [4.59, 0.94, 3.13], [7.64, 10.03, 6.54], [1.83, 0.73, 3.0], [5.52, 3.73, 4.51], [5.31, 4.11, 1.4], [2.86, 9.39, 5.59], [4.79, 9.51, 8.33], [7.7, 1.71, 8.86], [6.68, 7.09, 0.53], [2.7, 6.06, 5.1], [8.68, 5.36, 1.71], [5.25, 7.31, 6.05], [0.04, 3.09, 2.57], [10.49, 9.75, 8.04], [3.9, 8.68, 2.67], [2.76, 4.46, 2.6], [7.11, 4.7, 10.02], [8.65, 3.83, 4.3], [3.07, 1.74, 0.51]], "Zr": [[0.17, 1.21, 10.12], [7.36, 4.58, 6.75], [2.67, 1.29, 7.98], [5.48, 1.26, 6.31], [1.95, 7.31, 7.78]]}}, "density": {"method": "The volume that VASP's r²SCAN+rVV10 gave after the learned potential's quench.", "known_error": "It was 4% from the measured density (root mean square) in 45 oxide glasses and dense films.", "g_per_cm3": 5.1}, "thermal_conductivity": {"method": "Calculated by the harmonic theory of Allen and Feldman, in r²SCAN+rVV10 without spin, by our plane-wave PAW DFT code. That relaxed the cell's atoms again at its volume, to 0.003 eV/Å, and found its force constants by perturbation theory, at 500 eV and Γ. They were interpolated to 4×4×4 wavevectors, with the long-ranged forces of the Born charges. A mode's diffusivity sums its couplings to the others by the heat flux, and we gave that sum's delta function a Gaussian's standard deviation of 1 meV, which is four spacings of the lower half of the modes. The modes have Bose–Einstein statistics, and the structure is frozen at every temperature. Anharmonicity, the long free paths of sound waves, any electrons' heat and a film's interfaces are left out.", "known_error": "It usually reads low, and it failed its check on films. For about 55 bulk oxide glasses at room temperature, it gave a median 0.8 of the measured value, and 0.65 to 1.1 for eight in ten. About a quarter of those were measured as diffusivities, which we multiplied by our own heat capacities. For 19 oxide and nitride films the median was 0.8 too, but that range was 0.5 to 1.6, and it predicted the changes between one laboratory's films no better than assuming none. In–Zn and In–Ga–Zn oxides read 0.45 to 0.75, and no oxide of Hf or Zr could be checked. Other temperatures are nearly unchecked, and the cold values can be much lower still, as Si₃N₄'s was at 100 K.", "at_300_k_w_per_m_k": 0.795, "along_x_y_and_z_at_300_k_w_per_m_k": [0.774, 0.794, 0.817], "by_temperature_w_per_m_k": {"100 K": 0.449, "150 K": 0.589, "200 K": 0.685, "250 K": 0.75, "300 K": 0.795, "400 K": 0.849, "500 K": 0.878, "600 K": 0.895}}, "dielectric_response": {"method": "Perturbation theory in r²SCAN+rVV10 by our DFT code, on a shifted 2×2×2 mesh, with the ions' part from the harmonic modes at Γ. One soft mode can dominate that part in a cell.", "known_error": "These weren't themselves checked against measurements. In 356 oxide cells both constants were a median 2% above those of a method in VASP, whose static constant erred by about 25% against measured oxides. That one was 1.6 to 1.8 times too high for five of nine films with much La or Zr, and only 0.4 to 0.6 of the four highest measured constants, those of Nb₂O₅, SrTa₂O₆, LaLuO₃ and a bismuth borate.", "electronic_dielectric_constant": 3.98, "static_dielectric_constant": 15.8, "mean_born_charges_e": {"Mg": 2.01, "O": -2.14, "Zn": 2.07, "Zr": 4.91}}, "notes_on_the_results": {"remarks": ["1 of the 6 melts showed Bragg peaks at first, and ended amorphous only when cooled again, faster."]}, "run_times": ["r²SCAN+rVV10 relaxation, perturbation theory with a field and Allen–Feldman sums in our DFT code (97 atoms): 519 s on 16 vCPUs (AMD EPYC)."]}